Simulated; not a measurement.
{"formula": "ThICl3", "space_group": "C2/m", "property": "relaxed structure and formation energy", "method": {"name": "r²SCAN+rVV10", "program": "our DFT code"}, "notes": ["A learned potential took the relaxation's first steps, and DFT finished it. No distortion of lower symmetry was looked for, except any that an order of spins or orbitals brings, so the crystal may be unstable against one.", "The values with spin–orbit coupling rest on a further run, with no atom moved. All the others leave it out. In our tests on ThN and ThTe, the coupling raised the formation energy by 0.01 eV per atom in our DFT code, but by 0.06 and 0.03 in VASP.", "The hull is built from a list of measured and predicted phases of these elements, in the same method. Most of those were relaxed by a learned potential and then loosely by DFT, which in a few left the potential's cell as it was.", "In our tests the cohesive energies of Th to Cm missed by up to 1 eV per atom.", "A label such as Cl1 counts that element's sites, in the structure's order.", "The formation energy is relative to fcc Th, solid I₂ and Cl₂ molecules.", "Our list of phases has no other structure of this formula, so none was compared.", "Thorium has no stable isotope, so this crystal is radioactive.", "The gap of a halide in r²SCAN+rVV10 is typically 25 to 35% too narrow, by our tests.", "With spin–orbit coupling a gap in r²SCAN+rVV10 is usually too narrow, so it needn't be nearer the real one than the gap without."], "caution": "Some of these results are doubtful; see the notes after them.", "structure": {"cell": {"a": 12.116, "b": 8.543, "c": 6.256, "beta": 109.27}, "sites": [["Th", "4i", 0.205, 0, 0.3977], ["I", "4i", 0.0883, 0, 0.8054], ["Cl", "4i", 0.3754, 0, 0.246], ["Cl", "8j", 0.146, 0.305, 0.2658]], "relaxed_in": "r²SCAN+rVV10", "before_relaxation": {"source": "a calculated one, made by putting other elements into a structure from the Materials Project or the Crystallography Open Database and relaxing it with the learned potential PET-OMat", "space_group": "C2/m", "cell": {"a": 11.96, "b": 8.672, "c": 8.049, "beta": 95.91}, "sites": [["Th", "4i", 0.1992, 0, 0.4435], ["I", "4i", 0.054, 0, 0.7528], ["Cl", "4i", 0.3031, 0, 0.1823], ["Cl", "8j", 0.1448, 0.3104, 0.3703]]}}, "values": {"formation_energy_eV_per_atom": -2.253, "energy_above_hull_meV_per_atom": 41, "cohesive_energy_eV_per_atom": 4.6, "band_gap_eV": 3.47, "gap_is_direct": false, "least_direct_gap_eV": 3.5, "density_g_per_cm3": 5.06, "volume_Å3_per_atom": 30.56, "magnetic_order": "none", "formation_energy_with_spin_orbit_eV_per_atom": -2.247, "band_gap_with_spin_orbit_eV": 3.28, "least_direct_gap_with_spin_orbit_eV": 3.29, "dimensions_of_bonding": 3, "is_polar": false, "nearest_neighbours_Å": {"Th–Cl": 2.54, "Th–I": 3.3}, "neighbours": {"Th": "5 Cl (1 at 2.54, 2 at 2.76 and 2 at 2.82 Å) and 3 I (1 at 3.30, 1 at 3.36 and 1 at 3.50 Å) [ThCl₅I₃ triangular dodecahedron]", "I": "3 Th (1 at 3.30, 1 at 3.36 and 1 at 3.50 Å)", "Cl1": "1 Th at 2.54 Å", "Cl2": "2 Th at 2.76 and 2.82 Å (107° apart)"}, "lowest_mixture_of_other_formulas": [{"formula": "ThCl4", "space_group": "I4_1/a", "share_of_atoms": 0.667, "formation_energy_eV_per_atom": -2.589, "structure_is_from": "the Materials Project"}, {"formula": "ThI3Cl", "space_group": "P2_1/c", "share_of_atoms": 0.333, "formation_energy_eV_per_atom": -1.703, "structure_is_from": "our own calculations"}], "energy_above_that_mixture_meV_per_atom": 41}, "notes_on_the_results": {"notes": ["The crystal's relaxation moved far from the starting structure.", "Through its 3 I and 5 Cl, Th shares edges with 4 Th, and corners with 2 Th.", "The crystal's strongest bonds, judged by their lengths, formed layers before its relaxation, and now form a three-dimensional network. A bond that joins them, Th–I, has shortened from 5.65 to 3.50 Å.", "No moments survive from a start with parallel spins.", "The band gap is indirect, from Γ to a point near k = (0.02, 0.19, 0.49). The least direct gap lies at Γ. Here k is in the reciprocal axes of the conventional cell."], "on_the_method": {"known_error": "On compounds with a large volume per atom in our tests, it missed measured formation enthalpies by 0.06 eV per atom and volumes by 1.7% on average. Its competing phases and elements may have used any of our builds. Put on one zero, their energies agreed within 0.13 meV per atom in nine of ten, but about one magnetic run in fifty ended in another state."}}, "run_times": {"relaxation_and_ground_state": ["The learned potential PET-MAD, first guess at the structure, which DFT may not use (10 atoms): 14 s on 4 vCPUs (AMD EPYC).", "Our DFT code, r²SCAN+rVV10 single point, 2 runs (10 atoms, 24 k-points): 8 s and 13 s (spin-polarised) on 4 vCPUs (AMD EPYC).", "Our DFT code, r²SCAN+rVV10 single point (10 atoms, 126 k-points): 8 s on 16 vCPUs (AMD EPYC).", "Our DFT code, r²SCAN+rVV10 relaxation, 2 runs (10 atoms): 10 s (32 k-points, 5 steps) and 18 s (24 k-points, 13 steps) on 16 vCPUs (AMD EPYC).", "Our DFT code, r²SCAN+rVV10 single point with band energies, 2 runs (10 atoms, 32 k-points): 8 s (bands at 45 k-points) and 9 s (bands at 89 k-points) on 16 vCPUs (AMD EPYC).", "Our DFT code, r²SCAN+rVV10 single point with band energies (10 atoms, 32 k-points, bands at 15 k-points): 14 s on 4 vCPUs (AMD EPYC).", "Our DFT code, r²SCAN+rVV10+SOC single point with band energies, 2 runs (10 atoms, 24 k-points): 12 s (bands at 13 k-points) and 16 s (with a search for the band edges over many further k-points) on 16 vCPUs (AMD EPYC).", "Together these used 25 vCPU-minutes."]}}